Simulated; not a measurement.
{"formula": "Li2CaTa2O7", "space_group": "I4/mmm", "property": "elastic stiffness", "method": {"name": "r²SCAN, from the stresses under strains of about 1% with the atoms relaxed, at 0 K", "program": "dft", "known_error": "In our tests of r²SCAN on semiconductors and insulators without moments, the bulk modulus was typically 6% from the measured one (167 crystals), and the shear modulus 4%, mostly too high (57)."}, "notes": ["The constants are the independent ones, in Voigt's notation, with x along a and y in the plane of a and b.", "The first three moduli are a polycrystal's, as Hill's means of Reuss's and Voigt's bounds, and they give the sound speeds and the Debye temperature. The hydrostatic bulk modulus is a single crystal's, in the limit of zero pressure. The minimum conductivity is Cahill's estimate of what vibrations alone would carry in the same solid fully disordered, at high temperature, and isn't the crystal's.", "An elastically stable crystal can still have unstable vibrations.", "The values leave out spin–orbit coupling.", "The remaining notes are on the crystal's structure and ground state.", "A real form can lie above another if it is made at high pressure or temperature. DFT can also misrank two forms, as r²SCAN puts rutile above anatase, and hcp Co above bcc.", "The gap in r²SCAN is typically 20 to 30% too narrow, by our tests."], "caution": "Some of these results are doubtful; see the notes after them.", "values": {"bulk_modulus_GPa": 122, "shear_modulus_GPa": 85.8, "young_modulus_GPa": 209, "poisson_ratio": 0.22, "elastically_stable": true, "elastic_constants_GPa": {"C11": 381, "C12": 81.4, "C13": 66.5, "C33": 109, "C44": 81.4, "C66": 85.4}, "density_g_per_cm3": 6.27, "hydrostatic_bulk_modulus_GPa": 100, "bulk_modulus_bounds_GPa": [100, 144], "shear_modulus_bounds_GPa": [78.3, 93.4], "universal_anisotropy_index": 1.4, "bulk_over_shear_modulus": 1.42, "young_moduli_along_x_y_z_GPa": [336, 336, 89.6], "linear_compressibilities_along_x_y_z_per_TPa": [1.02, 1.02, 7.95], "longitudinal_sound_speed_km_per_s": 6.15, "transverse_sound_speed_km_per_s": 3.7, "mean_sound_speed_km_per_s": 4.09, "debye_temperature_K": 537, "minimum_lattice_thermal_conductivity_W_per_m_K": 1.5}, "structure": {"cell": {"a": 3.922, "c": 18.187}, "sites": [["Li", "4d", 0, 0.5, 0.25], ["Ca", "2a", 0, 0, 0], ["Ta", "4e", 0, 0, 0.387], ["O", "2b", 0, 0, 0.5], ["O", "4e", 0, 0, 0.2835], ["O", "8g", 0, 0.5, 0.1006]], "relaxed_in": "r²SCAN", "starting_structure": "a calculated one from the Materials Project"}, "ground_state": {"method": "r²SCAN", "program": "dft", "energy_above_hull_meV_per_atom": 31, "magnetic_order": "none"}, "notes_on_the_results": {"notes": ["The crystal is so anisotropic that its polycrystal's bulk modulus, and what follows from that, is only a rough guide.", "The remaining notes are on the crystal's structure and ground state.", "The crystal lies 31 meV per atom above another structure of this formula, one from the Materials Project in space group Pnma."]}, "run_times": {"this_property": ["r²SCAN relaxation in a fixed cell for the elastic constants, 2 runs (12 atoms, 128 k-points, 6 steps): 21 to 25 s each on 16 vCPUs (Intel Xeon).", "r²SCAN relaxation in a fixed cell for the elastic constants, 3 runs (12 atoms, 128 k-points): from 13 s (1 step) to 32 s (5 steps) on 4 vCPUs (Intel Xeon), summing to 75 s.", "Together these used 17 vCPU-minutes."]}}